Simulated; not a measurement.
{"formula": "BaSn4", "space_group": "I4/mmm", "property": "Bader charges", "method": {"name": "r²SCAN, with Bader's analysis of the density", "program": "our DFT code", "known_error": "In our tests on over 100 crystals, our DFT code's and VASP's mean charges of an element differed by 0.01 e in the median, and by about 0.3 e at most, in perchlorates, where our DFT code's match a calculation with all the electrons."}, "notes": ["Sites are numbered by element in the order of the structure's list, and are given only where an element's atoms differ by 0.05 e or more.", "A Bader charge is not an oxidation state: in a salt it's usually smaller, and in an alloy it also counts how the atoms share the space.", "Our own script averages the atoms' charges, and gives any maximum of the density on a bond between two like atoms of a non-metal or metalloid to those atoms.", "Electrons between the atoms, as in an electride, count as an atom's unless the density has a maximum there.", "The values leave out spin–orbit coupling.", "The remaining notes are on the crystal's structure and ground state.", "r²SCAN puts grey tin, the reference for Sn, about 0.1 eV per atom too far below white tin, the metal (against the real difference in Mehl et al., arXiv:2010.07168). So a metal's formation energy can be about 0.1 eV too high for each Sn atom, as our fit to measured intermetallics also finds, with a wide scatter. That changes its energy above the hull only where elemental Sn is a competing phase."], "values": {"mean_charges_e": {"Ba": 1.31, "Sn": -0.33}, "charges_of_unlike_sites_e": {"Sn1": -0.42, "Sn2": -0.23}, "mean_basin_volumes_Å3": {"Ba": 30.6, "Sn": 33.1}}, "structure": {"cell": {"a": 5.615, "c": 10.337}, "sites": [["Ba", "2a", 0, 0, 0], ["Sn", "4d", 0, 0.5, 0.25], ["Sn", "4e", 0, 0, 0.3581]], "relaxed_in": "r²SCAN", "starting_structure": "a calculated one from the Alexandria database"}, "ground_state": {"method": "r²SCAN", "program": "our DFT code", "energy_above_hull_meV_per_atom": 91, "magnetic_order": "none"}, "run_times": {"this_property": ["Our DFT code, r²SCAN single point with Bader charges (5 atoms, 600 k-points): 16 s on 4 vCPUs (Intel Xeon)."]}}